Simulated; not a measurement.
{"formula": "CaMnF5", "space_group": "C2/c", "property": "electronic permittivity and Born charges", "method": {"name": "HSE06 perturbation theory, with the ions held, on the structure from r²SCAN+U (U = 1.7 eV on Mn), in its magnetic order", "program": "dft", "known_error": "In our tests of HSE06 on 15 magnetic insulators, beside four in which it gave no value or didn't finish, the electronic permittivity was typically 6% from the measured one, and no crystal's mean error was much over 10%, except in two compounds of Eu, whose values were 20 and 51% too high."}, "notes": ["The indices and the reflectance, at normal incidence, hold well below the gap and above the vibrations, and the polarisability is by Clausius and Mossotti's relation. A single permittivity is a mean over directions, and the single index and the reflectance follow from the mean electronic permittivity. The principal indices are listed lowest first, and the birefringence is their spread.", "Tensors have x along a and y in the plane of a and b, and a Born tensor is that of the atom at its site's listed position, with a row for each direction of the field. An element's sites are numbered in the structure's order.", "The structure's stability wasn't tested in HSE06.", "The remaining notes are on the crystal's structure and ground state.", "In our tests on five chlorides and bromides, the gap in r²SCAN with a U was up to 1.5 eV too narrow. We have tested no fluoride, whose gap may be several eV too narrow.", "r²SCAN+U can choose the wrong magnetic order, or give one to a crystal that really has none."], "values": {"electronic_permittivity": 2.16, "refractive_index": 1.47, "principal_refractive_indices": [1.436, 1.478, 1.494], "birefringence": 0.058, "reflectance_below_the_gap": 0.036, "electronic_polarisability_Å3_per_formula_unit": 6.76, "electronic_permittivity_tensor": [[2.2, 0, 0.07], [0, 2.18, 0], [0.07, 0, 2.1]], "born_charges_e": [{"site": "Ca", "mean": 2.51, "tensor": [[2.61, 0, 0.12], [0, 2.56, 0], [0.14, 0, 2.38]]}, {"site": "Mn", "mean": 3.15, "tensor": [[3.3, -0.14, 0.22], [-0.09, 3.16, 0.1], [0.2, 0.14, 3.0]]}, {"site": "F1", "mean": -1.16, "tensor": [[-0.82, 0, 0.51], [0, -1.07, 0], [0.51, 0, -1.6]]}, {"site": "F2", "mean": -1.13, "tensor": [[-0.69, -0.12, 0.19], [-0.1, -1.74, 0.16], [0.19, 0.19, -0.97]]}, {"site": "F3", "mean": -1.12, "tensor": [[-1.85, -0.12, -0.61], [-0.08, -0.59, -0.02], [-0.62, -0.03, -0.91]]}]}, "structure": {"cell": {"a": 9.008, "b": 6.377, "c": 7.875, "beta": 116.19}, "sites": [["Ca", "4e", 0, 0.4552, 0.25], ["Mn", "4a", 0, 0, 0], ["F", "4e", 0, 0.0947, 0.25], ["F", "8f", 0.0106, 0.2971, 0.9681], ["F", "8f", 0.2253, 0.0166, 0.6168]], "relaxed_in": "r²SCAN+U (U = 1.7 eV on Mn)", "starting_structure": "a calculated one from the Materials Project"}, "ground_state": {"method": "r²SCAN+U", "program": "dft", "energy_above_hull_meV_per_atom": 0, "magnetic_order": "antiferromagnetic"}, "run_times": {"this_property": ["HSE06 single point (14 atoms, 30 k-points, spin-polarised): 2.6 min on 16 vCPUs (AMD EPYC).", "HSE06 DFPT permittivity and Born charges with their ground state (14 atoms, 30 k-points, spin-polarised): 9.3 min on 32 vCPUs (AMD EPYC).", "Together these used 5.7 vCPU-hours."]}}